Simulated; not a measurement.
{"formula": "Ca2NiF6", "space_group": "P4_2/mnm", "property": "magnetic ordering temperature, exchange couplings and magnons", "method": {"name": "r²SCAN+U (U = 2.4 eV on Ni) fit to collinear orders' energies, with a classical Monte Carlo", "program": "The DFT code and UppASD 6.0.2", "known_error": "On oxides and fluorides with a U it was mostly too low, and came within a quarter of the measured ordering temperature for 7 of 9 in our first test but only 1 of 11 in a second, where it gave 0.1 to 2 times the measured one, and it was far too high for a ferromagnetic iodide."}, "notes": ["These values belong to the calculated collinear order, which may well not be the real one, and another order would have others.", "The couplings are from the energies of collinear orders, with the relaxed crystal held. 10 runs were made, in cells of up to 36 atoms. The k-meshes have 24 to 75 points.", "The model leaves out anisotropy, which can hold a collinear order against a small gain.", "The Curie–Weiss temperature is much rougher than an ordering temperature, and can have the wrong sign where couplings compete.", "A coupling's neighbours are the number of such pairs that an atom of its first site has, on average.", "With the same couplings, quantum spins S would have mean-field and Curie–Weiss temperatures (S + 1)/S times as large as these classical ones.", "With a U the couplings and magnons may still be too strong. Classical spins order too low, which can hide that in the temperature.", "The remaining notes are on the crystal's structure and ground state.", "In our tests on five chlorides and bromides, the gap in r²SCAN with a U was up to 1.5 eV too narrow. We have tested no fluoride, whose gap may be several eV too narrow.", "r²SCAN+U can choose the wrong magnetic order, or give one to a crystal that really has none."], "caution": "Some of these results are doubtful; see the notes after them.", "values": {"curie_temperature_K": null, "mean_field_temperature_K": null, "curie_weiss_temperature_K": -0.43, "model_keeps_the_order": false, "magnon_bandwidth_meV": null, "mean_spins_with_what_they_induce_μB": {"Ni": 2.0}, "chief_couplings": [{"pair": "Ni–Ni", "distance_Å": 5.01, "neighbours": 4, "J_meV": 0.0}, {"pair": "Ni–Ni", "distance_Å": 6.18, "neighbours": 8, "J_meV": 0.0}, {"pair": "Ni–Ni", "distance_Å": 7.08, "neighbours": 2, "J_meV": -0.07}]}, "structure": {"cell": {"a": 5.008, "c": 10.138}, "sites": [["Ca", "4e", 0, 0, 0.334], ["Ni", "2a", 0, 0, 0], ["F", "4f", 0.2859, 0.2859, 0], ["F", "8j", 0.3141, 0.3141, 0.3476]], "relaxed_in": "r²SCAN+U (U = 2.4 eV on Ni)", "starting_structure": "a calculated one from the Alexandria database"}, "ground_state": {"method": "r²SCAN+U", "program": "dft", "energy_above_hull_meV_per_atom": 71, "magnetic_order": "ferromagnetic", "kind_of_order_is_decided_in_this_method": false}, "notes_on_the_results": {"notes": ["They are fitted to E = −Σ J e·e over pairs of unit vectors, so a positive J favours parallel spins. There are 3 couplings, out to 7.1 Å, which take in those of longer bonds. The fit misses the energies by 0.00 meV per spin, where those energies span 0.13 meV per spin. One of the orders lies 0.12 meV per spin below the calculated order.", "All of one atom's couplings add up to: Ni −0.11 meV.", "Cooled in UppASD, the model ends in a spiral or canted state, 0.12 meV per spin below this order. In that state the Ni–Ni pairs at 6.18 Å that are parallel in this order have a mean cosine of +0.02, and the Ni–Ni pairs at 7.08 Å that are parallel in this order have a mean cosine of −1.00.", "In a classical Monte Carlo (UppASD) the cooled state orders at 0.03 K, against 0.51 K in mean field. Since that state isn't the collinear order that was calculated, neither of its temperatures is given as a value. In one direction its order has next to no stiffness, since its layers or chains are hardly coupled or since couplings cancel, and a lone layer or chain of such spins never quite orders. So the Monte Carlo's figure is only an estimate: the temperature at which the order spreads across the finite sample that was simulated, or across one of its layers. Whether and where the real crystal orders would depend on its anisotropy and on quantum fluctuations, which are left out.", "The remaining notes are on the crystal's structure and ground state.", "The magnetic order is undecided, since the lowest states are too close to rank with confidence.", "The gap depends on the order: in r²SCAN+U and on the same k-points, another state, with opposed spins and no net moment, has a gap that is 0.07 eV wider."]}, "run_times": {"this_property": ["r²SCAN+U single point, 2 runs (18 atoms, 75 k-points, spin-polarised): 14 to 18 s each on 4 vCPUs (AMD EPYC).", "r²SCAN+U single point, 8 runs (36 atoms, spin-polarised): from 12 s (32 k-points) to 24 s (36 k-points) on 16 vCPUs (AMD EPYC), summing to 2.4 min.", "UppASD, classical Heisenberg Monte Carlo temperature scan with the model's ground state (2 spins and 14 couplings per cell, supercells of some thousands of spins): 51 s on 16 vCPUs (AMD EPYC).", "Together these used 54 vCPU-minutes."]}}